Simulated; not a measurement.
{"formula": "YAu3Ga2", "space_group": "C2/m", "property": "plasma frequency and Fermi velocity", "method": {"name": "r²SCAN", "program": "The DFT code and BoltzTraP2 26.3.1", "known_error": "In our tests on 28 metals, its plasma frequencies missed the measured ones by 13% in the median and were mostly too high, most of all in the magnets Fe and FeSn, at 1.7 and 2.6 times the measured."}, "notes": ["BoltzTraP2 interpolated the bands from 10473 irreducible k-points. The sums over the Fermi surface are at 300 K, without spin–orbit coupling. The plasma frequency is Drude's, unscreened. All electrons are taken to have one mean free path λ, which isn't calculated. Correlations that make electrons heavier are left out."], "structure": {"cell": {"a": 16.918, "b": 4.18, "c": 10.31, "beta": 107.42}, "sites": [["Y", "2a", 0, 0, 0], ["Y", "4i", 0.1514, 0, 0.6905], ["Au", "2d", 0, 0.5, 0.5], ["Au", "4i", 0.0429, 0, 0.3303], ["Au", "4i", 0.2226, 0, 0.3785], ["Au", "4i", 0.3276, 0, 0.0491], ["Au", "4i", 0.3869, 0, 0.8228], ["Ga", "4i", 0.2002, 0, 0.1243], ["Ga", "4i", 0.3609, 0, 0.5515], ["Ga", "4i", 0.4651, 0, 0.2249]], "relaxed_in": "r²SCAN", "starting_structure": "a calculated one from the Alexandria database"}, "values": {"plasma_frequency_eV": 3.79, "rms_fermi_velocity_1e5_m_per_s": 5.59, "resistivity_times_mean_free_path_1e-16_ohm_m2": 20.2, "lowest_plasma_frequency_eV": 3.13, "highest_plasma_frequency_eV": 4.56, "resistivity_times_mean_free_path_along_best_axis_1e-16_ohm_m2": 14.0, "resistivity_times_mean_free_path_along_worst_axis_1e-16_ohm_m2": 30.0}, "ground_state": {"method": "r²SCAN", "program": "dft", "energy_above_hull_meV_per_atom": 19, "magnetic_order": "none"}, "notes_on_the_results": {"notes": ["The plasma frequency is 4.56 eV along b, 3.53 at 5° from [10−1] and 3.13 at 22° from the normal to the ab plane, with a root mean square of 3.79. On their own k-mesh, these sums have 0.34 states per eV and atom at the Fermi level.", "The resistivity times λ is 14.0 × 10⁻¹⁶ Ω m² along b, 22.9 at 2° from [10−1] and 30.0 at 24° from the normal to the ab plane, with a harmonic mean of 20.2.", "The remaining notes are on the crystal's structure and ground state.", "Another structure of this formula, one from Alexandria in space group C2/m too but with its atoms arranged differently, lies 11 meV per atom below the crystal."]}, "run_times": {"this_property": ["r²SCAN single point with band energies, 29 runs (18 atoms, 144 k-points): from 13 s (bands at 69 k-points) to 57 s (bands at 748 k-points) on 16 vCPUs (AMD EPYC), summing to 20 min.", "BoltzTraP2, band interpolation and Boltzmann transport, 4 runs (18 atoms, 10 bands): from 4 s (69 irreducible k-points) to 18 s (1,472 irreducible k-points) on 4 vCPUs (AMD EPYC), summing to 37 s.", "BoltzTraP2, band interpolation and Boltzmann transport, 2 runs (18 atoms, 10 bands): 29 s (3,326 irreducible k-points) and 6.1 min (10,473 irreducible k-points) on 32 vCPUs (AMD EPYC).", "Together these used 8.8 vCPU-hours."]}}